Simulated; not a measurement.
{"formula": "LaY2In3Te6", "space_group": "C2/m", "property": "phonon spectrum", "method": {"name": "harmonic phonons by finite displacements in r²SCAN+rVV10", "program": "The DFT code for the forces and phonopy 4.13 for the interpolation, with our own scripts for the force constants and sums", "known_error": "In our tests of r²SCAN on insulators without moments, the highest optical frequency at Γ, without any longitudinal shift, was typically 1.3% from the measured one (91 crystals) and the entropy at 298 K 1.2% (62), with nine in ten within about 6 and 4%, but one soft polar mode was 30% too low."}, "notes": ["The force constants are from frozen waves at 6 distinct wavevectors, on a superlattice that is at least 15 Å across.", "The band gap in r²SCAN+rVV10 is too small for Born charges, so the LO–TO splitting is left out near Γ, and the top of each band of modes may be too low. So may the highest frequency, and any gap between the bands may be too wide or not be real.", "The sums over the modes are given whether or not the crystal survives to each temperature, and leave out anharmonicity and thermal expansion.", "An instability between the calculated wavevectors could be missed, as could a weak one to a uniform strain.", "The Debye temperature is that of a Debye spectrum with the same mean frequency, and can lie far from the usual one, which rests on the sound waves.", "Wavevectors q are in the reciprocal axes of the conventional cell. After ≡ comes the shortest equivalent one.", "The values leave out spin–orbit coupling."], "caution": "Some of these results are doubtful; see the notes after them.", "structure": {"cell": {"a": 7.71, "b": 13.337, "c": 8.412, "beta": 107.75}, "sites": [["La", "2a", 0, 0, 0], ["Y", "4g", 0, 0.333, 0], ["In", "2d", 0, 0.5, 0.5], ["In", "4h", 0, 0.1638, 0.5], ["Te", "4i", 0.2712, 0, 0.7781], ["Te", "8j", 0.2479, 0.1725, 0.226]], "relaxed_in": "r²SCAN+rVV10", "starting_structure": "a calculated one from the Alexandria database"}, "values": {"has_imaginary_modes": false, "highest_frequency_cm-1": 181, "optical_frequencies_at_gamma_cm-1": [44, 45, 47, 52, 53, 53, 55, 56, 58, 66, 74, 81, 82, 83, 85, 88, 89, 90, 91, 96, 97, 108, 110, 113, 118, 120, 122, 129, 142, 144, 148, 150, 169], "frequencies_at_zone_boundary_cm-1": {"q = (1, 0, 0) ≡ (0, 1, 0)": [31, 32, 40, 41, 47, 49, 49, 53, 55, 55, 57, 64, 64, 65, 68, 69, 72, 90, 91, 91, 92, 95, 99, 100, 108, 110, 114, 119, 119, 125, 131, 140, 151, 155, 158, 161], "q = (1, 0, 1/2) ≡ (0, 1, 1/2)": [31, 37, 45, 45, 48, 48, 49, 52, 53, 55, 61, 63, 65, 67, 67, 71, 72, 85, 87, 88, 88, 93, 97, 100, 110, 111, 115, 119, 120, 127, 131, 143, 151, 154, 158, 166], "q = (1/2, 1/2, 0)": [33, 36, 45, 46, 47, 49, 49, 51, 58, 59, 60, 64, 64, 66, 67, 68, 72, 85, 87, 88, 89, 93, 96, 100, 109, 110, 114, 118, 122, 124, 132, 142, 153, 153, 160, 166], "q = (1/2, 1/2, 1/2)": [33, 38, 40, 41, 44, 46, 47, 48, 49, 57, 58, 65, 65, 66, 69, 69, 73, 89, 91, 91, 92, 93, 100, 101, 110, 110, 114, 118, 121, 123, 131, 143, 151, 155, 158, 158], "q = (0, 0, 1/2)": [37, 37, 42, 42, 45, 45, 46, 51, 53, 54, 56, 60, 66, 78, 81, 83, 84, 84, 87, 88, 89, 90, 96, 97, 109, 111, 117, 120, 122, 123, 129, 143, 144, 148, 150, 181]}, "dispersion_cm-1": {"(ζ, 0, 0)": {"ζ = 0": [0, 0, 0, 44, 45, 47, 52, 53, 53, 55, 56, 58, 66, 74, 81, 82, 83, 85, 88, 89, 90, 91, 96, 97, 108, 110, 113, 118, 119, 122, 129, 142, 144, 148, 150, 169], "ζ = 1/2*": [33, 40, 41, 44, 46, 46, 48, 50, 55, 56, 61, 62, 64, 68, 70, 71, 78, 79, 88, 88, 88, 93, 98, 98, 108, 113, 116, 118, 122, 125, 131, 138, 145, 161, 162, 165], "ζ = 1": [31, 32, 40, 41, 47, 49, 49, 53, 55, 55, 57, 64, 64, 65, 68, 69, 72, 90, 91, 91, 92, 95, 99, 100, 108, 110, 114, 119, 119, 125, 131, 140, 151, 155, 158, 161]}, "(0, ζ, 0)": {"ζ = 0": [0, 0, 0, 44, 45, 47, 52, 53, 53, 55, 56, 58, 66, 74, 81, 82, 83, 85, 88, 89, 90, 91, 96, 97, 108, 110, 113, 118, 119, 122, 129, 142, 144, 148, 150, 169], "ζ = 1/2*": [15, 28, 38, 41, 43, 47, 48, 51, 51, 55, 58, 59, 63, 68, 69, 72, 84, 87, 90, 90, 93, 94, 99, 99, 109, 112, 115, 119, 123, 127, 131, 137, 144, 154, 154, 162], "ζ = 1": [31, 32, 40, 41, 47, 49, 49, 53, 55, 55, 57, 64, 64, 65, 68, 69, 72, 90, 91, 91, 92, 95, 99, 100, 108, 110, 114, 119, 119, 125, 131, 140, 151, 155, 158, 161]}, "(0, 0, ζ)": {"ζ = 0": [0, 0, 0, 44, 45, 47, 52, 53, 53, 55, 56, 58, 66, 74, 81, 82, 83, 85, 88, 89, 90, 91, 96, 97, 108, 110, 113, 118, 119, 122, 129, 142, 144, 148, 150, 169], "ζ = 1/4*": [22, 22, 35, 44, 45, 48, 49, 50, 53, 55, 55, 60, 66, 79, 81, 82, 84, 85, 88, 89, 89, 90, 96, 97, 109, 111, 115, 118, 120, 122, 129, 143, 144, 148, 150, 176], "ζ = 1/2": [37, 37, 42, 42, 45, 45, 46, 51, 53, 54, 56, 60, 66, 78, 81, 83, 84, 84, 87, 88, 89, 90, 96, 97, 109, 111, 117, 120, 122, 123, 129, 143, 144, 148, 150, 181]}}, "density_of_states": {"bin_width_cm-1": 10, "percent_of_modes": [0, 0, 2, 4, 14, 11, 9, 6, 10, 10, 3, 9, 6, 4, 4, 5, 3, 0, 0]}, "mean_frequency_cm-1": 88, "mean_frequency_by_element_cm-1": {"La": 101, "Y": 127, "In": 56, "Te": 89}, "debye_temperature_of_the_mean_frequency_K": 168, "widest_gap_cm-1": 0, "zero_point_energy_meV_per_atom": 16.3, "vibrational_free_energy_meV_per_atom": {"50 K": 14, "100 K": 5, "200 K": -28, "298 K": -74, "600 K": -257, "1000 K": -561}, "vibrational_entropy_J_per_K_mol_atoms": {"50 K": 10.5, "100 K": 23.5, "200 K": 39.5, "298 K": 49.2, "600 K": 66.5, "1000 K": 79.2}, "isochoric_heat_capacity_J_per_K_mol_atoms": {"50 K": 15.2, "100 K": 21.5, "200 K": 24.0, "298 K": 24.5, "600 K": 24.8, "1000 K": 24.9}, "isochoric_specific_heat_at_298_K_J_per_g_K": 0.206, "mean_on_site_force_constant_N_per_m": {"La": 97, "Y": 92, "In": 23, "Te": 66}, "rms_displacement_along_one_axis_at_298_K_Å": null, "rms_displacement_along_one_axis_at_0_K_Å": null, "rms_displacement_by_axis_at_298_K_Å": null}, "ground_state": {"method": "r²SCAN+rVV10", "program": "dft", "energy_above_hull_meV_per_atom": 53, "magnetic_order": "none"}, "notes_on_the_results": {"notes": ["With so small a gap the electrons are smeared by 0.15 eV, as a metal's are, which can put some of them across it.", "No mode is imaginary at the wavevectors that were calculated. Between them the interpolation dips to 4i cm⁻¹ in a few modes, which is probably its own error.", "The zone's boundary is listed only where a wave doubles the cell. The softest mode there has 44% of its kinetic energy on Te, 33% on In and 19% on La. In moves furthest.", "The spectrum has no gap wider than 6 cm⁻¹.", "The displacements are unsettled and may be far off, and the sums at 50 to 200 K are less sure than the rest, since they rest on the longest waves, which the interpolation makes too soft.", "The dispersion's lines are in the reciprocal axes of the conventional cell, and run from Γ up to the wave that doubles the primitive cell. A point with * is interpolated, which is least sure for the lowest branches, and can make a real mode imaginary. Here the interpolation may well make the lowest modes too soft. Without the LO–TO splitting, its longitudinal modes may be too low at ζ = 0, and any interpolated point is less sure.", "The remaining notes are on the crystal's structure and ground state.", "In r²SCAN+rVV10, a gap as narrow as this crystal's is often half the real one, or less."]}, "run_times": {"this_property": ["r²SCAN+rVV10 single point, 99 runs: from 16 s (12 atoms, 192 k-points) to 4.3 min (24 atoms, 96 k-points) on 16 vCPUs, summing to 2.6 h.", "phonopy, phonon spectrum and thermal properties from given force constants (12 atoms): 2 s on 4 vCPUs (AMD EPYC).", "phonopy, phonon density of states from given force constants (12 atoms): 1 s on 4 vCPUs (AMD EPYC).", "phonopy, phonon dispersion from given force constants (12 atoms): 1 s on 4 vCPUs (AMD EPYC).", "Together these used 42 vCPU-hours."]}}